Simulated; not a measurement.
{"formula": "C12H24CoN18O10", "space_group": "P-1", "property": "Bader charges", "method": {"name": "r²SCAN+rVV10, with Bader's analysis of the density", "program": "our DFT code", "known_error": "In our tests on over 100 crystals, our DFT code's and VASP's mean charges of an element differed by 0.01 e in the median, and by about 0.3 e at most, in perchlorates, where our DFT code's match a calculation with all the electrons."}, "notes": ["Sites are numbered by element in the order of the structure's list, and are given only where an element's atoms differ by 0.05 e or more.", "A Bader charge is not an oxidation state: in a salt it's usually smaller, and in an alloy it also counts how the atoms share the space.", "Our own script averages the atoms' charges, and gives any maximum of the density on a bond between two like atoms of a non-metal or metalloid to those atoms.", "The remaining notes are on the crystal's structure and ground state.", "Without a U, the gap in r²SCAN+rVV10 of a compound with moments on an open d shell can be several times too narrow.", "r²SCAN+rVV10 can choose the wrong magnetic order, or give one to a crystal that really has none."], "caution": "The crystal's structure or ground state is in some doubt; see the notes after the results.", "structure": {"cell": {"a": 6.59, "b": 6.572, "c": 15.472, "alpha": 90.91, "beta": 94.13, "gamma": 111.18}, "sites": [["Co", "1a", 0, 0, 0], ["C", "2i", 0.0069, 0.2365, 0.4777], ["C", "2i", 0.0381, 0.9065, 0.6674], ["C", "2i", 0.1226, 0.0381, 0.8059], ["C", "2i", 0.2617, 0.8033, 0.4319], ["C", "2i", 0.3055, 0.299, 0.3906], ["C", "2i", 0.3883, 0.59, 0.6826], ["O", "2i", 0.1247, 0.5018, 0.1868], ["O", "2i", 0.1973, 0.322, 0.0447], ["O", "2i", 0.2643, 0.9149, 0.0285], ["O", "2i", 0.3691, 0.6312, 0.9289], ["O", "2i", 0.3711, 0.9392, 0.2056], ["N", "2i", 0.0564, 0.7281, 0.4467], ["N", "2i", 0.0876, 0.0603, 0.8773], ["N", "2i", 0.1232, 0.8786, 0.5911], ["N", "2i", 0.1766, 0.1781, 0.3243], ["N", "2i", 0.1857, 0.0199, 0.7294], ["N", "2i", 0.223, 0.3219, 0.4677], ["N", "2i", 0.2879, 0.5748, 0.7428], ["N", "2i", 0.4395, 0.8616, 0.411], ["N", "2i", 0.4809, 0.5946, 0.6106], ["H", "2i", -0.0156, 0.4763, 0.2095], ["H", "2i", 0.1578, 0.3898, 0.0958], ["H", "2i", 0.207, 0.6586, 0.1965], ["H", "2i", 0.2321, 0.428, 0.9986], ["H", "2i", 0.2906, 0.9628, 0.5875], ["H", "2i", 0.3296, 0.6086, 0.8666], ["H", "2i", 0.3089, 0.0311, 0.2359], ["H", "2i", 0.3238, 0.4174, 0.5197], ["H", "2i", 0.3125, 0.8217, -0.0088], ["H", "2i", 0.3222, 0.919, 0.0886], ["H", "2i", 0.5089, 0.9585, 0.2387], ["H", "2i", 0.4726, 0.3366, 0.0647]], "relaxed_in": "r²SCAN+rVV10", "starting_structure": "a measured one from the Crystallography Open Database"}, "values": {"mean_charges_e": {"Co": 1.5, "C": 1.74, "O": -1.26, "N": -1.37, "H": 0.62}, "charges_of_unlike_sites_e": {"C1": 1.78, "C2": 1.73, "C3": 1.75, "C4": 1.72, "C5": 1.74, "C6": 1.74, "N1": -1.41, "N2": -1.39, "N3": -1.36, "N4": -1.28, "N5": -1.41, "N6": -1.36, "N7": -1.37, "N8": -1.36, "N9": -1.42, "H1": 0.61, "H2": 0.66, "H3": 0.63, "H4": 0.64, "H5": 0.56, "H6": 0.63, "H7": 0.62, "H8": 0.54, "H9": 0.65, "H10": 0.64, "H11": 0.62, "H12": 0.63}, "mean_basin_volumes_Å3": {"Co": 8.8, "C": 5.9, "O": 18.7, "N": 16.5, "H": 1.9}}, "ground_state": {"method": "r²SCAN+rVV10", "program": "our DFT code", "energy_above_hull_meV_per_atom": 145, "magnetic_order": "ferromagnetic", "kind_of_order_is_decided_in_this_method": false}, "notes_on_the_results": {"notes": ["The basins leave out 2% of the cell, where the density is under 0.001 electrons per bohr³.", "The remaining notes are on the crystal's structure and ground state.", "Its volume ends 7% smaller than in the measured structure from which it began. The calculation leaves out thermal and zero-point expansion.", "The magnetic order is undecided, since the lowest states are too close to rank with confidence."]}, "run_times": {"this_property": ["Our DFT code, r²SCAN+rVV10 single point with Bader charges (65 atoms, 72 k-points, spin-polarised): 4.6 min on 16 vCPUs (Intel Xeon)."]}}